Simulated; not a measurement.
{"formula": "SnGe4Te4Se", "space_group": "R3m", "property": "Seebeck coefficient against doping and temperature", "of": {"carriers": "electrons"}, "method": {"name": "Boltzmann equation at a constant relaxation time, on r²SCAN's bands with spin–orbit coupling and without rVV10", "program": "The DFT code and BoltzTraP2 26.3.1", "known_error": "In our tests on 18 doped crystals with gaps under 1 eV in r²SCAN, it missed 76 measured coefficients by 24 μV/K in the median, and nine in ten by under 100. Our checks add no k-points between the lines that a note describes, so a value can occasionally be off by several times what they show, above all where many bands cross near an edge, as in a supercell."}, "notes": ["The undoped values hang on the gap, and the coefficient above all on the assumption that electrons and holes have the same relaxation time. At 300 K they hold only for a perfect crystal, since a real one's defects can outnumber so few carriers.", "Each mass is that of one parabolic band with as many electrons and the same conductivity or Seebeck coefficient. Those are of the electrons alone, and count the undoped crystal's own among them.", "The values without an axis are for grains of all orientations side by side.", "While one sign of carrier conducts, the coefficient depends on how the relaxation time changes with energy, and not on its length. The second set of values has scattering in proportion to the density of states, which in doped crystals missed measurements by more, nearly always falling short, and sometimes had the wrong sign.", "Doping only moves the Fermi level in the static crystal's bands, which is crude at 10²¹ per cm³. Phonon drag and polarons are left out, and whether the crystal can be so doped or so heated isn't calculated.", "The remaining notes are on the crystal's structure and ground state.", "Without spin–orbit coupling, a narrow gap in r²SCAN+rVV10 of a compound of Sb, Te, Hg or Tl can be too wide as well as too narrow."], "caution": "Some of these results are doubtful; see the notes after them.", "structure": {"cell": {"a": 4.179, "c": 54.037}, "sites": [["Sn", "3a", 0, 0, 0], ["Ge", "3a", 0, 0, 0.1965], ["Ge", "3a", 0, 0, 0.3971], ["Ge", "3a", 0, 0, 0.5959], ["Ge", "3a", 0, 0, 0.7969], ["Te", "3a", 0, 0, 0.0909], ["Te", "3a", 0, 0, 0.2897], ["Te", "3a", 0, 0, 0.4907], ["Te", "3a", 0, 0, 0.8902], ["Se", "3a", 0, 0, 0.6934]], "relaxed_in": "r²SCAN+rVV10", "starting_structure": "a calculated one from the Materials Project"}, "values": {"net_doping_per_cm3": [1e+18, 1e+19, 1e+20, 1e+21], "seebeck_coefficient_microvolt_per_K": {"300 K": [-416, -227, -100, -59], "600 K": [-368, -359, -201, -107], "900 K": [-47, -282, -279, -147]}, "seebeck_coefficient_with_scattering_by_density_of_states_microvolt_per_K": {"300 K": [-356, -165, -26, -10], "600 K": [-346, -253, -84, -17], "900 K": [-68, -208, -142, -36]}, "seebeck_coefficient_by_axis_microvolt_per_K": {"a": {"300 K": [-433, -245, -119, -59], "600 K": [-333, -387, -224, -108], "900 K": [-2, -267, -295, -148]}, "c": {"300 K": [-403, -213, -77, -59], "600 K": [-413, -327, -167, -104], "900 K": [-139, -307, -251, -145]}}, "conductivity_over_relaxation_time_1e18_per_ohm_m_s": {"300 K": [0.16, 1.5, 13, 94], "600 K": [0.18, 1.3, 12, 89], "900 K": [1.2, 1.6, 10, 83]}, "conductivity_over_relaxation_time_by_axis_1e18_per_ohm_m_s": {"a": {"300 K": [0.1, 1.1, 11, 100], "600 K": [0.16, 1.1, 11, 93], "900 K": [1.2, 1.5, 9.8, 86]}, "c": {"300 K": [0.26, 2.5, 18, 81], "600 K": [0.24, 1.8, 14, 81], "900 K": [1.2, 1.8, 11, 78]}}, "undoped_seebeck_coefficient_microvolt_per_K": {"300 K": -59, "600 K": -17, "900 K": -8}, "undoped_seebeck_coefficient_with_scattering_by_density_of_states_microvolt_per_K": {"300 K": -388, "600 K": -148, "900 K": -41}, "undoped_seebeck_coefficient_by_axis_microvolt_per_K": {"a": {"300 K": 196, "600 K": 81, "900 K": 37}, "c": {"300 K": -402, "600 K": -190, "900 K": -105}}, "undoped_conductivity_over_relaxation_time_1e18_per_ohm_m_s": {"300 K": 0.00043, "600 K": 0.13, "900 K": 1.2}, "undoped_conductivity_over_relaxation_time_by_axis_1e18_per_ohm_m_s": {"a": {"300 K": 0.00037, "600 K": 0.12, "900 K": 1.2}, "c": {"300 K": 0.00055, "600 K": 0.14, "900 K": 1.1}}, "undoped_carriers_of_each_sign_per_cm3": {"300 K": 1500000000000000.0, "600 K": 5.1e+17, "900 K": 5.4e+18}, "fermi_level_above_the_conduction_band_bottom_eV": {"300 K": [-0.06, 0.01, 0.12, 0.31], "600 K": [-0.18, -0.07, 0.08, 0.29], "900 K": [-0.22, -0.16, 0.01, 0.25]}, "conductivity_mass_in_electron_masses": {"300 K": [0.18, 0.18, 0.21, 0.3], "600 K": [0.21, 0.22, 0.24, 0.32], "900 K": [0.26, 0.26, 0.27, 0.34]}, "seebeck_mass_in_electron_masses": {"300 K": [0.55, 0.56, 0.77, 2.0], "600 K": [0.81, 0.83, 1.0, 1.9], "900 K": [1.2, 1.2, 1.4, 2.0]}, "highest_power_factor_over_relaxation_time_1e10_W_per_m_K2_s": {"300 K": 32, "600 K": 100, "900 K": 180}, "doping_at_that_power_factor_per_cm3": {"300 K": 1e+21, "600 K": 1e+21, "900 K": 1e+21}, "seebeck_coefficient_at_that_power_factor_microvolt_per_K": {"300 K": -59, "600 K": -107, "900 K": -147}, "with_a_coefficient_of_at_least_100_microvolt_per_K": {"highest_power_factor_over_relaxation_time_1e10_W_per_m_K2_s": {"300 K": 13}, "doping_at_that_power_factor_per_cm3": {"300 K": 1e+20}, "seebeck_coefficient_at_that_power_factor_microvolt_per_K": {"300 K": -101}}, "gap_of_these_bands_eV": 0.48}, "ground_state": {"method": "r²SCAN+rVV10", "program": "dft", "energy_above_hull_meV_per_atom": 33, "magnetic_order": "none"}, "notes_on_the_results": {"notes": ["The undoped crystal's own electrons and holes change the coefficient by 10 μV/K or more up to 10¹⁸ per cm³ at 600 K and up to 10¹⁹ at 900 K, and the second set's often at heavier doping and lower temperature too. Those values hang on the gap, and on giving electrons and holes the same relaxation time. r²SCAN usually makes a gap too narrow. HSE06 gives these bands a gap of 0.61 eV.", "The bands have a gap of 0.48 eV, against a gap of 0.60 eV without spin–orbit coupling.", "The sums count the calculated bands' states within 1.2 eV of the band edges, with BoltzTraP2's limit on the Fermi function's argument (fd._FD_XMAX) set to 60. For the second set, our script finds the mean squared velocity at each energy in bins of 0.005 meV, on up to eight randomly shifted k-meshes.", "BoltzTraP2 interpolated the bands from 3,874 k-points that symmetry leaves distinct, and misses further points near the edges by about 3 meV. The crystal's lattice planes lie up to 18.0 Å apart, so each k-point near a band edge was put on a line of 16 across the zone, at right angles to those planes. As a check, the sums were repeated with lines of half as many, and with a Fourier series that is smoother from one line to the next, each time with other random shifts. That changes the given tables of Seebeck coefficients and conductivities by 3% or less, with a coefficient's size taken as at least 86 μV/K and at most 500.", "The highest power factor is sought among the dopings of 10¹⁷ to 10²¹ per cm³ that give the coefficient the carriers' own sign, and leave the Fermi level within 0.5 eV of the gap. At 300, 600 and 900 K it is still rising at one of those limits. At 300 K its coefficient is under 100 μV/K in size, so the carriers' own conduction of heat would leave a poor thermoelectric."]}, "run_times": {"this_property": ["r²SCAN single point, 2 runs (10 atoms): 9 s (49 k-points) and 16 s (169 k-points) on 4 vCPUs (AMD EPYC).", "r²SCAN single point with band energies, 3 runs (10 atoms, 100 k-points): from 24 s (bands at 36 k-points) to 34 s (bands at 56 k-points) on 4 vCPUs (AMD EPYC), summing to 92 s.", "r²SCAN+SOC single point with band energies, 6 runs (10 atoms, 100 k-points): from 24 s (bands at 21 k-points) to 2.4 min (bands at 127 k-points) on 16 vCPUs, summing to 6.8 min.", "r²SCAN+SOC single point with band energies, 14 runs (10 atoms, 100 k-points, bands at 233 k-points): 2.9 to 15 min each on 16 vCPUs (Intel Xeon), summing to 90 min.", "BoltzTraP2, band interpolation and Boltzmann transport, 3 runs (10 atoms, 22 bands): from 1.7 min (1,946 irreducible k-points) to 2.8 min (3,874 irreducible k-points) on 4 vCPUs, summing to 7.1 min.", "Together these used 26 vCPU-hours."]}}